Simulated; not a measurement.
{"formula": "Tl2NiO4", "space_group": "Ima2", "property": "electric field gradients and quadrupole couplings", "method": {"name": "r²SCAN+U (U = 2.4 eV on Ni)", "program": "our DFT code", "known_error": "In our tests on 74 crystals, none a known magnet or with a U, 83 quadrupole couplings lay typically 10% from the measured ones, but small ones can be far off, and in four salts with nearly degenerate d orbitals Fe's Mössbauer splittings were mostly 1.6 to 3 times too large."}, "notes": ["The gradients are for atoms at rest. Vzz is the tensor's principal value of largest size. A coupling is the size of eQVzz/h, for the isotope's tabulated quadrupole moment Q (Stone, IAEA, INDC(NDS)-0833, 2021). A site's number counts its element's sites in the structure's order.", "Spin–orbit coupling is left out, which can move the gradients at and beside Tl. In our tests it moved some heavy elements' by next to nothing, and Bi's in Bi₂Se₃ by over half.", "The gradient at Ni is less sure than the known error says. In our repeats of gradients over 0.3 × 10²¹ V/m² that passed our other checks, our DFT code's and VASP's sizes differed by over a quarter at 17 of 48 sites of Ni and 12 of 44 of Ir, against 4% of all others.", "We haven't compared a gradient at Tl1 and Tl2 with measurement, so the known error doesn't cover it.", "The gradients are those of the magnetic state, whose order, uneven filling of the orbitals or slight distortion can give a site a gradient or an asymmetry that the structure's symmetry forbids. Where it makes a site's atoms differ, the largest is given. An NQR line leaves out the hyperfine field of that order, which would split it.", "The remaining notes are on the crystal's structure and ground state.", "In our tests on oxides of divalent Mn or Ni, the gap in r²SCAN with a U was mostly too narrow, by up to 1.8 eV.", "r²SCAN+U can choose the wrong magnetic order, or give one to a crystal that really has none.", "With a U, an order of the d orbitals can distort a crystal far more than it really does."], "caution": "The crystal's structure or ground state is in some doubt; see the notes after the results.", "structure": {"cell": {"a": 6.456, "b": 9.203, "c": 6.565}, "sites": [["Tl", "4a", 0, 0, 0], ["Tl", "4b", 0.25, 0.2484, 0.2475], ["Ni", "4b", 0.25, 0.6232, 0.0019], ["O", "4b", 0.25, 0.0053, 0.7559], ["O", "4b", 0.25, 0.5011, 0.7455], ["O", "8c", 0.0025, 0.2484, 0.9947]], "relaxed_in": "r²SCAN+U (U = 2.4 eV on Ni)", "starting_structure": "a calculated one from the Open Quantum Materials Database"}, "values": {"sites": {"Tl1": {"Vzz_1e21_V_per_m2": 2.27, "asymmetry": 0.55}, "Tl2": {"Vzz_1e21_V_per_m2": 1.84, "asymmetry": 0.72}, "Ni": {"Vzz_1e21_V_per_m2": -4.86, "asymmetry": 0.05, "isotope": "61Ni", "quadrupole_coupling_size_MHz": 19.0, "highest_NQR_line_MHz": 9.53}, "O1": {"Vzz_1e21_V_per_m2": 2.56, "asymmetry": 0.26, "Vzz_axis": "towards a neighbouring Ni", "isotope": "17O", "quadrupole_coupling_size_MHz": 1.59, "highest_NQR_line_MHz": 0.47}, "O2": {"Vzz_1e21_V_per_m2": 3.76, "asymmetry": 0.01, "Vzz_axis": "towards a neighbouring Ni", "isotope": "17O", "quadrupole_coupling_size_MHz": 2.33, "highest_NQR_line_MHz": 0.698}, "O3": {"Vzz_1e21_V_per_m2": 3.39, "asymmetry": 0.21, "Vzz_axis": "towards a neighbouring Ni", "isotope": "17O", "quadrupole_coupling_size_MHz": 2.1, "highest_NQR_line_MHz": 0.625}}}, "ground_state": {"method": "r²SCAN+U", "program": "our DFT code", "energy_above_hull_meV_per_atom": 172, "magnetic_order": "antiferromagnetic"}, "notes_on_the_results": {"notes": ["By Löwdin's projections, O1's p orbital along the axis of Vzz holds 1.67 electrons, and the two across it 1.67 each on average; O2's p orbital along the axis of Vzz holds 1.64 electrons, and the two across it 1.68 each on average; O3's p orbital along the axis of Vzz holds 1.65 electrons, and the two across it 1.68 each on average. These counts move charge from anions to cations, so they compare only between sites with like neighbours, and to about 0.03 electron. In our tests an imbalance of under 0.2 electron followed the gradient poorly.", "The remaining notes are on the crystal's structure and ground state.", "The crystal's relaxation began in space group I4_1/amd with 14 atoms in the primitive cell, and didn't keep that symmetry.", "Another structure of this formula, one built by analogy with a form of NiGa₂O₄, in space group Imma, lies 133 meV per atom below the crystal.", "The electrons with a U may settle in several states, and this is the lowest that a search found in this cell.", "The ground state's band edges weren't searched for again with spin–orbit coupling, so its gap with that may be too wide."]}, "run_times": {"this_property": ["Our DFT code, r²SCAN+U single point with electric field gradients (28 atoms, 256 k-points, spin-polarised): 1.8 min on 16 vCPUs (Intel Xeon).", "Our DFT code, r²SCAN+U single point (28 atoms, 256 k-points, spin-polarised): 2.7 min on 16 vCPUs (Intel Xeon).", "Together these used 72 vCPU-minutes."]}}